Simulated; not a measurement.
{"series": "Co(CH2CHCH2)*, on the clean faces of conductors", "what_changes": "the face", "about": "These values are gathered from the members' own records, and the series may have further members that aren't given here. A pair of members is compared in the methods that have both. The methods disagree on it if two put it in opposite orders, each by more than any stated margin, and it's otherwise too close to tell if one is within that margin. Signs are counted likewise. A percentage is null where the mean size is within the margin. Agreement between methods doesn't show that they're right.", "quantities": [{"quantity": "the energy of Co(solid) + 3 CH4(g) → Co(CH2CHCH2)* + 3.5 H2(g), in eV", "methods_and_checks": ["Plane-wave PAW DFT. rev-vdW-DF2 made the structures and vibrations, from starts that learned potentials proposed, and r²SCAN+rVV10, optB88-vdW and RPBE are single points on those structures. optB88-vdW is close kin to rev-vdW-DF2, so their agreement shows little, and RPBE has no dispersion, so it binds large fragments too weakly. A star marks what is adsorbed. Each fragment is alone in its cell on a clean face, where a film that grows is crowded and rough. Energies are electronic, with no zero-point energy unless they say so. Against 9 binding energies of H, O and small molecules on Ru, Rh and Ir, derived from measurements, the mean absolute error was 0.33 eV (29% of the mean size) in rev-vdW-DF2, 0.49 (43%) in r²SCAN+rVV10, 0.33 (29%) in optB88-vdW and 0.29 (25%) in RPBE. In rev-vdW-DF2, all of them were too strong. RPBE's error is mostly that of NH₃ and two alkanes, which it binds too weakly or not at all. In rev-vdW-DF2, 7 differences between them of over 0.2 eV (0.61 on average) were 25% off, and 100% had the right sign. So rev-vdW-DF2 missed our pass mark (0.2 eV and 25%, with differences under 50% off and 85% right in sign). Trends between faces are barely tested. No measured case had a halogen, a precursor or a large ligand, or was on Mo or a compound. In all 26 whole reactions that were checked against tabulated enthalpies (of metal halides, carbonyls and RuO₄), all four methods put the way from the gaseous precursor to the film too far uphill, by a mean 1.6 to 1.9 eV a molecule (47% to 57% of the mean size). Their spread doesn't show this error, and how it's shared among the steps is unknown."], "members": [{"member": "Co(0001)", "rev-vdW-DF2": 3.12, "r²SCAN+rVV10": 3.27, "optB88-vdW": 3.13, "RPBE": 4.31}, {"member": "CoAl(110)", "note": "It has a moment, but r²SCAN+rVV10 would make the whole slab a magnet. So that method ran without spin, and its energy includes rev-vdW-DF2's change with spin, of -0.08 eV. It had the program's warning on its electronic state: lower energy magnetic state. The solid metal has r²SCAN+rVV10's own change with spin, which is larger than rev-vdW-DF2's. So no energy against it is given in that method where the surface takes rev-vdW-DF2's.", "rev-vdW-DF2": 2.96, "optB88-vdW": 2.89, "RPBE": 3.57}, {"member": "CoSi(100)", "rev-vdW-DF2": 2.37, "r²SCAN+rVV10": 2.79, "optB88-vdW": 2.37, "RPBE": 3.34}, {"member": "CoSi₂(110)", "rev-vdW-DF2": 1.39, "r²SCAN+rVV10": 1.73, "optB88-vdW": 1.47, "RPBE": 2.39}, {"member": "CoSi₂(111)", "rev-vdW-DF2": 1.66, "r²SCAN+rVV10": 2.02, "optB88-vdW": 1.72, "RPBE": 2.45}], "agreement": {"margin": 0.05, "all methods but RPBE": {"on_each_member's_sign": {"agree": 5, "disagree": 0}, "on_each_pair's_order": {"agree": 10, "disagree": 0}}, "all methods": {"on_each_member's_sign": {"agree": 5, "disagree": 0}, "on_each_pair's_order": {"agree": 10, "disagree": 0}}, "optB88-vdW against rev-vdW-DF2": {"on_each_member's_sign": {"agree": 5, "disagree": 0}, "on_each_pair's_order": {"agree": 10, "disagree": 0}, "mean_difference": 0.016, "mean_absolute_difference_as_percent_of_the_mean_size": 1.9, "mean_absolute_difference_in_changes_between_members_as_percent_of_their_mean_size": 7.6}, "r²SCAN+rVV10 against rev-vdW-DF2": {"on_each_member's_sign": {"agree": 4, "disagree": 0}, "on_each_pair's_order": {"agree": 6, "disagree": 0}, "mean_difference": 0.318, "mean_absolute_difference_as_percent_of_the_mean_size": 14.9, "mean_absolute_difference_in_changes_between_members_as_percent_of_their_mean_size": 14.1}, "RPBE against rev-vdW-DF2": {"on_each_member's_sign": {"agree": 5, "disagree": 0}, "on_each_pair's_order": {"agree": 10, "disagree": 0}, "mean_difference": 0.912, "mean_absolute_difference_as_percent_of_the_mean_size": 39.7, "mean_absolute_difference_in_changes_between_members_as_percent_of_their_mean_size": 28.8}}}]}